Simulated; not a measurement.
{"material": "amorphous SiO₂/largely crystalline HfO₂ with an oxide layer of 50% Ba and 50% P", "family": "dipole layers between amorphous silica and largely crystalline hafnia", "design": {"dopant": "P", "codopant": "Ba", "share": 50}, "added_cations_1e14_per_cm2": {"Ba": 3.63, "P": 3.63}, "method": "Learned potentials made this structure. NEP89 quenched the two films, and PET-MAD relaxed them, and then, with every mass set to 25 u, melted the middle of the stack at 5000 K, held it at 3200 K for 4.5 ps, cooled it to 1400 K in 9 ps and then to 100 K, and relaxed it. r²SCAN at 500 eV (PAW, Γ point, dipole correction) then relaxed it for up to 12 steps, towards 0.12 eV/Å. Atoms tagged 0 stayed where the potentials put them, and those tagged 2 moved as one body. The undoped stacks' and crystalline oxides' values were calculated beforehand in the DFT code, with the same PAW files. A threshold shift is the vacuum step of a blank, which is the same stack with a layer of HfO₂, less this stack's. In trials with P alone, no chain of bonds joined the silica to the hafnia in 3 of 16 cells. The shift of such a cell is that of two separate faces with the oxide between them, and not of a bonded gate stack.", "check_against_measurements": "This method missed its check: for six elements, differences between mean shifts were 0.32 V off, where 0.25 was allowed and predicting no change gives 0.44. That supports a large change's direction, and not its size. The other quantities are unchecked. No measured shift was compared for Ba. No measured shift was compared for P.", "limits": "There is no silicon channel, gate metal or fixed charge, and the layer was put at the interface by hand. The potentials have no explicit long-range electrostatics. PET-MAD's energies favour large dipoles more than r²SCAN's do, so it probably exaggerates differences between layers. The slab's free faces can set its gap. The melt's height is fixed by an assumed volume for each oxide, which the added thickness mostly repeats.", "note": "This is one small glass. Its step scatters from glass to glass by 0.6 to 1.2 V, depending on the layer, so only the mean of many is a prediction. A state's shares are as the DFT code divides it among the atoms, and another division would give other shares.", "zero_of_the_shifts": "The blank only adds HfO₂ to HfO₂, which should shift nothing, yet its vacuum step lies 0.26 ± 0.05 V from that of the stack with no layer, for an unknown cause. So the zero of these shifts is unsure by about that much, and those from the blank were mostly more negative than the measured ones.", "threshold_shift_of_all_cells_V": {"mean": -0.84, "standard_error": 0.082, "cells": 128, "mean_from_the_stack_with_no_layer": -0.575}, "r2SCAN": {"vacuum_step_hafnia_less_silica_eV": -2.615, "slab_gap_eV": 3.141, "highest_filled_state_shares": {"O": 0.95, "Si": 0.04, "Hf": 0.0, "P": 0.0, "Ba": 0.01}, "lowest_empty_state_shares": {"O": 0.4, "Si": 0.0, "Hf": 0.6, "P": 0.0, "Ba": 0.0}, "threshold_shift_V": 0.79, "largest_force_left_eV_per_angstrom": 0.238, "dopants": {"Ba": {"effective_coordination_number": 4.68, "oxygen_bond_angstrom": 2.676, "share_of_its_oxygens_on_Si": 0.32, "share_of_its_oxygens_on_Hf": 0.58}, "P": {"effective_coordination_number": 3.93, "oxygen_bond_angstrom": 1.542, "share_of_its_oxygens_on_Si": 0.06, "share_of_its_oxygens_on_Hf": 0.81}}, "Si_O_Si_bridges": 47, "oxygens_on_one_Si": 3, "O_O_bonds": 0}, "structure_from_the_learned_potentials": {"cell_angstrom": [10.5, 10.5, 30.0], "elements": "O Si O O O O O O Si Si O O O Si O O O Si O O Si O O O Si Si O Si Si Si Si O O O O O O Si Si O Si O Si O O O O O Si Si O O O Si O O O Si O O Si O Si O O Si Si O O O O O Hf O O O Hf O O O O O O O O O Hf O Hf O O O O O O O Hf O O O O O Hf O Hf O O O Hf O Hf Hf Hf O O O Hf O Hf Hf O O O Hf Hf O Hf O Hf O O Hf O O O Hf O Hf Hf Hf O Hf O O P O O O O O Ba O O O Ba P O O Ba O P Ba O O O P", "tags": "1100001100011111010100011011000110001000100101011100010010010101011010002121112222112222121221221112211112122222121211112112212221221111121221111111111111111111111111", "positions_angstrom": [[0.481, 4.598, 11.62], [0.823, 1.065, 9.353], [7.84, 9.416, 5.706], [8.157, 5.403, 7.496], [1.144, 0.239, 5.953], [3.814, 4.537, 5.694], [6.627, 8.772, 10.284], [6.781, 0.927, 9.739], [5.002, 1.686, 6.229], [2.759, 5.348, 6.656], [5.724, 2.92, 5.483], [4.591, 1.708, 12.13], [4.546, 10.3, 10.201], [4.398, 0.1, 11.815], [7.6, 5.356, 11.403], [5.842, 7.097, 12.21], [7.448, 3.324, 9.004], [9.34, 5.171, 11.517], [1.737, 1.59, 8.075], [2.93, 10.229, 12.412], [8.158, 5.497, 5.868], [0.932, 2.723, 5.755], [3.029, 6.828, 6.075], [9.346, 4.926, 9.857], [9.58, 8.302, 11.761], [9.995, 9.21, 8.759], [9.654, 8.55, 10.171], [1.226, 3.153, 11.624], [6.322, 9.556, 6.272], [4.019, 7.942, 6.69], [8.679, 4.283, 8.546], [5.268, 5.714, 10.068], [9.788, 6.714, 12.021], [1.177, 5.092, 6.555], [6.14, 9.698, 7.89], [0.122, 8.522, 5.71], [1.237, 2.419, 13.018], [4.744, 5.787, 8.552], [5.435, 4.437, 5.937], [9.903, 0.354, 8.808], [6.065, 5.643, 11.49], [5.652, 0.36, 5.612], [0.051, 3.935, 6.333], [5.214, 4.325, 12.296], [9.838, 3.474, 7.728], [5.081, 3.038, 9.98], [8.956, 8.503, 7.746], [1.512, 10.395, 10.27], [1.767, 9.381, 11.535], [6.226, 2.313, 9.098], [4.578, 7.365, 8.127], [5.369, 8.294, 5.858], [9.338, 4.465, 5.379], [6.556, 8.544, 11.897], [8.583, 6.984, 5.468], [2.973, 9.179, 6.6], [0.631, 2.323, 10.341], [1.333, 9.26, 6.557], [5.412, 1.902, 7.774], [2.833, 3.608, 11.31], [9.041, 8.372, 6.124], [5.598, 9.722, 12.536], [1.845, 1.586, 6.455], [8.105, 8.674, 12.385], [5.596, 4.886, 7.499], [4.355, 3.137, 11.389], [6.004, 10.017, 9.463], [3.397, 1.702, 6.046], [0.307, 9.203, 12.382], [3.217, 5.222, 8.239], [0.969, 8.95, 8.114], [6.674, 5.241, 5.238], [6.454, 7.748, 24.335], [2.632, 0.84, 19.808], [10.411, 6.01, 24.708], [4.097, 5.989, 21.113], [10.377, 7.777, 20.525], [1.242, 2.614, 20.799], [2.352, 9.506, 24.756], [5.157, 9.497, 24.705], [2.671, 4.25, 22.932], [10.452, 4.261, 22.745], [1.556, 6.814, 20.393], [2.158, 7.82, 15.356], [2.353, 6.0, 24.75], [7.927, 0.751, 22.944], [6.453, 0.749, 24.332], [7.599, 9.502, 24.762], [10.321, 4.056, 20.522], [10.458, 0.752, 22.748], [5.468, 4.348, 16.452], [10.403, 2.513, 24.699], [2.677, 0.751, 22.94], [1.292, 9.331, 20.21], [5.208, 7.742, 22.747], [7.93, 7.755, 22.951], [5.584, 3.576, 14.47], [7.692, 0.152, 18.464], [6.48, 2.096, 20.398], [5.2, 4.247, 22.739], [2.347, 2.505, 24.75], [2.885, 9.735, 16.936], [4.902, 0.767, 20.583], [9.368, 9.727, 21.136], [7.981, 0.668, 20.302], [10.46, 7.767, 22.756], [3.337, 3.121, 17.163], [7.924, 4.257, 22.939], [3.791, 6.0, 23.222], [7.594, 2.502, 24.75], [9.042, 6.005, 23.235], [1.203, 4.254, 24.328], [2.935, 6.112, 19.209], [5.206, 0.744, 22.744], [6.546, 9.705, 20.756], [5.156, 5.993, 24.7], [5.578, 7.839, 20.707], [1.507, 4.535, 19.294], [3.056, 9.404, 19.061], [9.13, 9.552, 17.522], [5.152, 2.5, 24.698], [1.175, 2.14, 17.835], [9.493, 5.896, 21.013], [1.209, 7.755, 24.338], [1.204, 0.754, 24.333], [4.351, 7.75, 19.124], [3.793, 9.501, 23.227], [7.599, 5.998, 24.76], [9.037, 2.506, 23.225], [9.565, 3.263, 18.638], [10.409, 9.513, 24.719], [3.788, 2.501, 23.221], [4.011, 2.604, 21.061], [4.189, 4.337, 19.223], [3.989, 9.404, 21.105], [0.73, 0.643, 20.825], [9.151, 2.405, 21.139], [6.449, 4.25, 24.327], [2.665, 2.876, 19.228], [9.046, 9.506, 23.239], [2.678, 7.753, 22.944], [5.469, 4.377, 20.689], [4.73, 0.083, 18.737], [6.518, 6.052, 20.281], [1.855, 8.57, 16.604], [7.048, 5.287, 14.337], [7.546, 2.946, 14.452], [3.57, 4.371, 14.969], [3.372, 5.665, 17.162], [10.031, 0.847, 19.181], [7.686, 6.194, 16.985], [9.075, 4.333, 13.013], [0.466, 9.248, 16.584], [7.834, 8.712, 16.432], [2.143, 1.55, 15.062], [3.896, 4.403, 16.503], [9.402, 8.04, 18.795], [1.982, 7.783, 17.973], [5.88, 0.076, 16.452], [9.169, 4.664, 15.517], [8.289, 4.33, 14.337], [1.98, 6.283, 13.131], [4.92, 1.866, 14.933], [2.314, 7.919, 11.33], [9.532, 1.301, 16.839], [10.169, 1.981, 18.024]]}, "structure_after_r2SCAN": {"cell_angstrom": [10.5, 10.5, 30.0], "elements": "O Si O O O O O O Si Si O O O Si O O O Si O O Si O O O Si Si O Si Si Si Si O O O O O O Si Si O Si O Si O O O O O Si Si O O O Si O O O Si O O Si O Si O O Si Si O O O O O Hf O O O Hf O O O O O O O O O Hf O Hf O O O O O O O Hf O O O O O Hf O Hf O O O Hf O Hf Hf Hf O O O Hf O Hf Hf O O O Hf Hf O Hf O Hf O O Hf O O O Hf O Hf Hf Hf O Hf O O P O O O O O Ba O O O Ba P O O Ba O P Ba O O O P", "tags": "1100001100011111010100011011000110001000100101011100010010010101011010002121112222112222121221221112211112122222121211112112212221221111121221111111111111111111111111", "positions_angstrom": [[0.509, 4.663, 11.57], [0.784, 1.12, 9.323], [7.84, 9.416, 5.706], [8.157, 5.403, 7.496], [1.144, 0.239, 5.953], [3.814, 4.537, 5.694], [6.616, 8.792, 10.293], [6.803, 0.933, 9.733], [5.002, 1.686, 6.229], [2.759, 5.348, 6.656], [5.724, 2.92, 5.483], [4.632, 1.796, 12.135], [4.565, 10.362, 10.219], [4.43, 0.157, 11.825], [7.635, 5.574, 11.353], [5.804, 7.137, 12.233], [7.448, 3.324, 9.004], [9.355, 5.21, 11.461], [1.737, 1.59, 8.075], [2.96, 10.28, 12.417], [8.158, 5.497, 5.868], [0.932, 2.723, 5.755], [3.029, 6.828, 6.075], [9.348, 4.954, 9.826], [9.614, 8.306, 11.77], [9.995, 9.21, 8.759], [9.669, 8.552, 10.177], [1.172, 3.184, 11.496], [6.322, 9.556, 6.272], [4.019, 7.942, 6.69], [8.679, 4.283, 8.546], [5.267, 5.742, 10.063], [9.831, 6.72, 12.047], [1.177, 5.092, 6.555], [6.14, 9.698, 7.89], [0.122, 8.522, 5.71], [1.137, 2.329, 12.806], [4.744, 5.787, 8.552], [5.435, 4.437, 5.937], [9.903, 0.354, 8.808], [6.087, 5.697, 11.471], [5.652, 0.36, 5.612], [0.051, 3.935, 6.333], [5.232, 4.342, 12.181], [9.838, 3.474, 7.728], [5.058, 3.035, 9.908], [8.956, 8.503, 7.746], [1.516, 10.544, 10.302], [1.783, 9.463, 11.489], [6.236, 2.307, 9.078], [4.578, 7.365, 8.127], [5.369, 8.294, 5.858], [9.338, 4.465, 5.379], [6.572, 8.563, 11.899], [8.583, 6.984, 5.468], [2.973, 9.179, 6.6], [0.536, 2.45, 10.19], [1.333, 9.26, 6.557], [5.412, 1.902, 7.774], [2.81, 3.621, 11.232], [9.041, 8.372, 6.124], [5.622, 9.762, 12.556], [1.845, 1.586, 6.455], [8.122, 8.678, 12.383], [5.596, 4.886, 7.499], [4.339, 3.188, 11.3], [6.008, 10.033, 9.458], [3.397, 1.702, 6.046], [0.35, 9.225, 12.359], [3.217, 5.222, 8.239], [0.969, 8.95, 8.114], [6.674, 5.241, 5.238], [6.276, 7.54, 23.798], [2.442, 0.649, 19.304], [10.233, 5.801, 24.171], [3.926, 5.794, 20.584], [10.199, 7.584, 19.982], [1.056, 2.428, 20.295], [2.174, 9.298, 24.219], [4.979, 9.289, 24.168], [2.493, 4.042, 22.395], [10.274, 4.053, 22.208], [1.395, 6.651, 19.851], [2.113, 7.642, 14.855], [2.175, 5.792, 24.212], [7.749, 0.543, 22.407], [6.275, 0.54, 23.795], [7.421, 9.294, 24.224], [10.124, 3.838, 19.978], [10.28, 0.544, 22.211], [5.315, 4.094, 16.116], [10.225, 2.305, 24.162], [2.499, 0.542, 22.403], [1.088, 9.152, 19.707], [5.03, 7.534, 22.21], [7.752, 7.547, 22.414], [5.571, 3.173, 14.208], [7.506, -0.174, 17.882], [6.31, 1.82, 19.811], [5.022, 4.039, 22.202], [2.169, 2.296, 24.213], [2.725, 9.535, 16.455], [4.717, 0.563, 20.042], [9.168, 9.505, 20.605], [7.782, 0.402, 19.703], [10.282, 7.558, 22.219], [3.122, 2.917, 16.705], [7.746, 4.048, 22.402], [3.613, 5.791, 22.685], [7.416, 2.294, 24.213], [8.864, 5.797, 22.698], [1.025, 4.046, 23.791], [2.725, 5.918, 18.637], [5.028, 0.536, 22.207], [6.356, 9.462, 20.21], [4.978, 5.785, 24.163], [5.381, 7.621, 20.166], [1.29, 4.341, 18.768], [2.856, 9.196, 18.576], [8.976, 9.31, 16.912], [4.974, 2.292, 24.16], [0.965, 1.932, 17.35], [9.32, 5.69, 20.464], [1.031, 7.547, 23.801], [1.026, 0.546, 23.796], [4.151, 7.535, 18.589], [3.615, 9.293, 22.69], [7.421, 5.79, 24.222], [8.859, 2.298, 22.688], [9.343, 3.044, 18.101], [10.231, 9.305, 24.182], [3.61, 2.293, 22.684], [3.849, 2.42, 20.522], [3.966, 4.164, 18.699], [3.8, 9.186, 20.577], [0.523, 0.469, 20.291], [8.98, 2.176, 20.606], [6.271, 4.041, 23.79], [2.462, 2.684, 18.713], [8.868, 9.297, 22.702], [2.5, 7.545, 22.406], [5.248, 4.199, 20.148], [4.526, -0.158, 18.23], [6.338, 5.853, 19.725], [1.713, 8.378, 16.079], [7.054, 4.933, 14.181], [7.534, 2.577, 14.071], [3.535, 4.051, 14.501], [3.163, 5.443, 16.602], [9.817, 0.634, 18.648], [7.752, 5.846, 16.63], [8.973, 4.079, 12.684], [0.332, 9.051, 15.991], [7.75, 8.344, 15.872], [1.993, 1.301, 14.75], [3.751, 4.162, 16.038], [9.289, 7.826, 18.224], [1.78, 7.579, 17.44], [5.594, -0.563, 15.905], [9.204, 4.216, 15.214], [8.276, 3.96, 14.055], [2.282, 6.193, 12.702], [4.902, 1.53, 14.827], [2.371, 8.057, 11.129], [9.354, 1.072, 16.302], [9.958, 1.764, 17.49]]}, "run_times": ["melt and quench of 2 cells with the learned potential PET-MAD, 64 runs (166 atoms): 2,567 to 7,205 s each on 4 vCPUs (AMD EPYC, Intel Xeon).", "r²SCAN relaxation, 128 runs (166 atoms): 124 to 1,775 s each on 16 vCPUs (AMD EPYC, Intel Xeon).", "HSE06 single point, 4 runs (166 atoms): 391 to 830 s each on 16 vCPUs (AMD EPYC)."]}